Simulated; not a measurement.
{"formula": "AgZn(SO4)2", "space_group": "C2/m", "property": "effective masses", "method": {"name": "r²SCAN without spin–orbit coupling or phonons, as the bare bands' conductivity masses, averaged over each edge's carriers at 300 K", "program": "The DFT code and BoltzTraP2 26.3.1", "known_error": "We have no test on magnets or on bands as narrow as its electrons', whose masses depend strongly on the functional, and whose real carriers often hop as small polarons."}, "notes": ["A carrier's mass is the harmonic mean over directions.", "The distance to the next band is the least at one k-point, among the states within 0.1 eV of the edge.", "The masses are averaged over magnetic domains.", "The moments are held in their order, which a real crystal may have lost at 300 K. Another order, even of nearly the same energy, can halve or double a heavy mass.", "The remaining notes are on the crystal's structure and ground state.", "r²SCAN can choose the wrong magnetic order, or give one to a crystal that really has none."], "caution": "Some of these results are doubtful; see the notes after them.", "structure": {"cell": {"a": 8.066, "b": 5.295, "c": 6.884, "beta": 92.79}, "sites": [["Ag", "2a", 0, 0, 0], ["Zn", "2c", 0, 0, 0.5], ["S", "4i", 0.3478, 0, 0.2678], ["O", "4i", 0.2392, 0, 0.4307], ["O", "4i", 0.2575, 0, 0.075], ["O", "8j", 0.0443, 0.2711, 0.7226]], "relaxed_in": "r²SCAN", "starting_structure": "a calculated one, made by putting other elements into a structure from the Materials Project or the Crystallography Open Database and relaxing it with the learned potential PET-OMat"}, "values": {"electron_mass_mₑ": 3.8, "electron_masses_by_direction_mₑ": {"at 4° from the normal to the bc plane": 2.3, "along b": 3.3, "at 4° from c": 18}, "electron_density_of_states_mass_mₑ": 5.7, "effective_density_of_conduction_states_at_300_K_per_cm3": 3.4e+20, "distance_to_the_next_conduction_band_of_its_spin_eV": 4.37, "hole_mass_mₑ": 1.6, "hole_masses_by_direction_mₑ": {"along b": 1.4, "at 22° from [101]": 1.5, "at 13° from [10−1]": 2.3}, "hole_density_of_states_mass_mₑ": 1.6, "effective_density_of_valence_states_at_300_K_per_cm3": 5.3e+19, "distance_to_the_next_valence_band_of_its_spin_eV": 0.05}, "ground_state": {"method": "r²SCAN", "program": "dft", "energy_above_hull_meV_per_atom": 7, "magnetic_order": "antiferromagnetic"}, "notes_on_the_results": {"notes": ["The gap of these bands, 0.23 eV, is well under HSE06's, 1.44, so their edges may be other states than the real ones, or have other shapes.", "The magnetic cell is twice as large as the crystal's primitive cell. That folds the bands, so the next band can be the same one, brought from another wavevector.", "The remaining notes are on the crystal's structure and ground state.", "Without a U, the gap in r²SCAN of a compound with moments on an open d shell can be several times too narrow."]}, "run_times": {"this_property": ["r²SCAN single point with band energies, 6 runs (24 atoms, 294 k-points, spin-polarised): from 49 s (bands at 1 k-point) to 2.0 min (bands at 320 k-points) on 16 vCPUs, summing to 9.2 min.", "BoltzTraP2, band interpolation and Boltzmann transport (24 atoms, 6 bands, 618 irreducible k-points): 9 s on 4 vCPUs (Intel Xeon).", "Together these used 2.5 vCPU-hours."]}}